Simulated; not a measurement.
{"material": "amorphous As₅Se₉₅", "nominal_atomic_percent": {"As": 5.0, "Se": 95.0}, "how_its_cells_were_made": "A learned potential (a NEP) cooled 6 melts of about 99 atoms (starting temperature 1200 K) at 0.7 K/ps, under 0.3 GPa, and another, PET-MAD, annealed them. VASP, in r²SCAN+rVV10 without spin, then relaxed each glass's atoms and volume at 0 K. The melts were cooled under a load, which was chosen to bring six trial glasses near their measured densities. So fast a quench leaves more disorder than a real glass has, and the composition may really crystallise or unmix.", "cell": "Number 3 of 6. One cell's values scatter about the glass's.", "atoms_in_the_cell": {"As": 4, "Se": 93}, "structure": {"method": "A learned potential's quench, last relaxed in r²SCAN+rVV10 by our DFT code.", "cubic_cell_side_angstrom": 14.556, "positions_angstrom": {"As": [[8.58, 1.73, 1.09], [13.11, 10.77, 4.74], [9.65, 1.71, 5.47], [1.44, 3.96, 2.5]], "Se": [[7.47, 11.2, 7.15], [6.33, 2.07, 3.82], [2.43, 1.54, 12.37], [0.75, 1.92, 8.07], [5.09, 12.23, 4.22], [3.4, 13.4, 5.33], [10.18, 13.56, 0.84], [0.49, 9.62, 12.93], [6.56, 7.66, 1.46], [0.64, 9.07, 2.1], [5.22, 5.51, 7.29], [12.98, 3.42, 5.58], [3.99, 0.98, 9.76], [8.56, 14.22, 12.44], [12.17, 11.16, 11.1], [13.0, 10.31, 9.03], [2.27, 5.1, 9.44], [6.46, 3.93, 12.22], [3.72, 11.02, 8.16], [9.94, 5.37, 11.68], [10.92, 7.02, 2.78], [4.41, 0.81, 6.09], [8.84, 10.12, 10.48], [11.05, 3.29, 2.45], [3.27, 3.05, 14.06], [10.42, 5.29, 9.38], [10.25, 3.23, 0.2], [1.1, 5.17, 4.57], [4.44, 5.33, 4.0], [8.84, 3.36, 12.01], [7.65, 3.08, 5.48], [2.4, 8.36, 12.35], [4.5, 7.64, 4.4], [6.82, 3.22, 1.82], [3.82, 8.73, 8.68], [0.77, 6.6, 8.35], [3.42, 5.18, 1.86], [5.1, 13.23, 12.6], [1.35, 0.55, 1.77], [10.92, 3.45, 6.64], [6.38, 5.72, 10.78], [1.86, 0.16, 9.2], [9.0, 6.84, 8.3], [2.64, 11.73, 10.16], [3.27, 8.14, 0.02], [12.61, 0.5, 13.13], [9.72, 12.59, 4.53], [14.34, 12.02, 8.16], [12.39, 13.3, 7.44], [2.44, 4.99, 13.06], [6.74, 4.5, 8.74], [6.91, 10.88, 9.4], [10.13, 7.56, 0.45], [3.13, 11.83, 1.11], [13.59, 8.88, 6.24], [3.32, 4.15, 7.6], [3.19, 14.21, 13.58], [0.09, 4.72, 13.16], [11.66, 7.59, 6.3], [2.53, 1.96, 3.27], [13.37, 5.43, 4.24], [14.27, 3.12, 9.8], [7.49, 0.27, 10.41], [10.39, 8.7, 8.08], [7.15, 1.04, 13.83], [1.51, 8.61, 9.26], [12.83, 14.03, 3.65], [13.27, 8.08, 12.97], [0.46, 13.4, 3.07], [13.19, 0.25, 5.88], [9.77, 5.11, 3.3], [10.69, 10.48, 4.87], [8.72, 12.59, 2.4], [13.29, 11.84, 0.42], [12.11, 2.15, 9.91], [13.81, 6.41, 14.53], [9.33, 0.18, 7.29], [8.28, 6.29, 0.34], [4.92, 13.01, 2.0], [2.51, 8.39, 5.4], [14.35, 13.62, 13.62], [12.9, 9.6, 2.67], [5.36, 0.02, 8.07], [11.15, 11.74, 14.19], [1.91, 10.0, 3.81], [8.98, 1.63, 9.19], [4.05, 11.21, 11.95], [4.58, 10.01, 0.48], [12.41, 0.02, 10.78], [8.15, 8.19, 4.88], [7.78, 9.14, 2.72], [10.15, 12.14, 10.44], [6.52, 9.21, 6.22]]}}, "density": {"method": "The volume that VASP's r²SCAN+rVV10 gave after the learned potential's quench.", "known_error": "It was about 4% under the measured density in 32 chalcogenide glasses and films.", "g_per_cm3": 4.12}, "thermal_conductivity": {"method": "Calculated by the harmonic theory of Allen and Feldman, in r²SCAN+rVV10 without spin, by our plane-wave PAW DFT code. That relaxed the cell's atoms again at its volume, to 0.003 eV/Å, and found its force constants by perturbation theory, at 300 eV and Γ. They were interpolated to 4×4×4 wavevectors, with the long-ranged forces of the Born charges. A mode's diffusivity sums its couplings to the others by the heat flux, and we gave that sum's delta function a Gaussian's standard deviation of 0.36 meV, which is four spacings of the lower half of the modes. The modes have Bose–Einstein statistics, and the structure is frozen at every temperature. Anharmonicity, the long free paths of sound waves, any electrons' heat and a film's interfaces are left out.", "known_error": "It usually reads low, and it failed its check on changes. For about 35 chalcogenide glasses and films at room temperature, it gave a median of about 0.75 of the measured value, and 0.6 to 1.15 for eight in ten. Most bulk selenides read about 0.7, as did Ge₂Sb₂Te₅, the best-measured film, while one laboratory's films and two Te-rich glasses mostly read high. It followed the changes among bulk Ge–Ga–Se glasses, but among like tellurides it did worse than assuming none. Other temperatures are unchecked, and many such glasses soften or crystallise below 600 K.", "at_300_k_w_per_m_k": 0.133, "along_x_y_and_z_at_300_k_w_per_m_k": [0.113, 0.128, 0.157], "by_temperature_w_per_m_k": {"100 K": 0.122, "150 K": 0.128, "200 K": 0.131, "250 K": 0.132, "300 K": 0.133, "400 K": 0.134, "500 K": 0.134, "600 K": 0.134}}, "dielectric_response": {"method": "Perturbation theory in r²SCAN+rVV10 by our DFT code, on one shifted k-point, with the ions' part from the harmonic modes at Γ. One soft mode can dominate that part in a cell.", "known_error": "These weren't checked against measurements, and defect levels in a quenched cell's gap can inflate them. In 99 chalcogenide cells the electronic constant was a median 6% above that of a method in VASP, and the static one 9%.", "electronic_dielectric_constant": 7.14, "static_dielectric_constant": 8.59, "mean_born_charges_e": {"As": 1.47, "Se": -0.06}}, "run_times": ["r²SCAN+rVV10 relaxation, perturbation theory with a field and Allen–Feldman sums in our DFT code (97 atoms): 1,328 s on 16 vCPUs (AMD EPYC)."]}